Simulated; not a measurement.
{"property": "formation energy and charge levels of a defect in a 2D semiconductor or insulator", "host": "monolayer WS₂ (2H) under 2% biaxial tension", "formula": "WS2", "defect": "an adatom of K", "symbol": "K_ad", "series": ["Adatoms on monolayer WS₂ under 2% biaxial tension, with what is put in changing", "K_ad in monolayer WS₂, with the biaxial strain changing"], "method": "Plane-wave PAW DFT in our DFT code, on a free-standing monolayer that repeats only in its plane, with no symmetry and no vibrations. r²SCAN+rVV10 made 67 rough relaxations in a cell of 48 sites at one k-point, from different sites, remade bonds, random moves and net spins, and from the lowest neutral shapes among 120 relaxations in a learned potential. The search had no starts from the learned potential PET-MAD. In 3,051 other cases its starts gave a neutral form over 0.1 eV (4% of a typical gap) below the other first starts' in 1.0%, and such a form of another defect in 2.4%. That test covered only neutral states. r²SCAN+rVV10 relaxed the lowest few at each charge in the main cell of 108 sites at Γ, and HSE06, which has no dispersion here, relaxed the lowest few of those, and each charge's shape at the next. r²SCAN+rVV10 also tried HSE06's lowest. rev-vdW-DF2 relaxed only r²SCAN+rVV10's lowest, or failing that HSE06's. Each of these three functionals has its own lattice, which is strained and held. Forces were brought under 0.025 eV/Å. The charges from −2 to +2 were tried. The screened hybrid is a single point on HSE06's structure. It is r²SCAN with a share of exact exchange that follows the sheet's calculated screening, from 6% at short range to 100% at long range. Spin–orbit coupling is only in the values that name it, which are single points with any moment along the normal. Each listed charge's lowest state in the main cell was tested by our DFT code's search for lower electronic states. A charged cell is corrected to a lone defect by our own form of the dielectric-slab correction (after Komsa and others, Phys. Rev. X 4, 031044), with r²SCAN+rVV10's static polarisabilities and the far atoms' potentials.", "lab_check_and_known_error": "This kind missed its lab check for levels, sites and ionisation energies, and passed it for the type of doping. The levels were measured by tunnelling in Mo and W dichalcogenides on substrates, while these sheets are free, and are themselves uncertain by 0.1 to 0.35 eV. With spin–orbit shifts added, HSE06's one-electron levels missed 21 measured depths by 0.30 eV on average (14% of the gap, against a mark of 10%), mostly by being shallower, and ordered 87% of clearly different pairs rightly. Its charge transition levels missed 12 by 0.29 eV (15%), the screened hybrid's by 0.27 (14%), and both ordered only 55% rightly. HSE06 had the measured type of doping in 24 of 26 cases, and the site, shape or spin in 10 of 14, some of them measured on thicker crystals, and two hosts' ionisation energies missed by 3% on average. Before doubtful measurements were set aside those were 25 of 29, 10 of 15 and, for three hosts, 6%. No formation energy was checked against a measurement. In r²SCAN+rVV10, and mostly in Mo and W dichalcogenides, a cell about twice as large moved formation energies and levels by 0.02 eV on average (under 1% of the mean energy or gap), though a shallow carrier's can move by 0.2. In that functional VASP repeated 49 formation energies to 0.02 eV on average (0.7% of their mean size), and 99 levels to under 0.01 eV (0.3% of the gap). In 59 cases from across this kind, a search with three times the starts found an HSE06 state that was over 0.1 eV lower (4% of a typical gap) at 10 of 195 charges, by up to 0.85 eV, though at none in a Mo or W dichalcogenide.", "definitions": "A defect counts as named while its guests stay near their sites and no other atom leaves its own by most of a bond. Other defects of the same atoms, such as swaps, weren't searched in full. Charge transition levels are thermodynamic, between the lowest shapes and spins found at each charge, and include the weakly screened energy of charging a sheet in vacuum. Of the band gaps, only the screened hybrid's and G₀W₀'s have that energy too, so a level just beyond another method's edge (a negative depth) can be inside a free sheet's gap. The screened hybrid's depths can be a few tenths of an eV too large, as its gap is mostly wider than G₀W₀'s and lacks spin–orbit coupling. A substrate or a dielectric would narrow the gap, and make donors and acceptors shallower. A carrier spreads over the cell if its mean weight on the outer half of the atoms is over 60% of that on all. A charge that is only such a carrier isn't counted, and a method that doesn't hold a charge has no value for its levels. A defect that is positive at mid-gap acts as a donor, and one that is negative as an acceptor, while a neutral one may still be a deep trap. There two charges are given where a level lies within 0.1 eV, and a neutral defect's spread carrier counts as given up. The screening length is 2π times the in-plane polarisability. One-electron levels are Kohn–Sham eigenvalues above that method's valence band, aligned by the far atoms with no charge correction. They're among the ten bands on either side of the last filled one, less those that spread over the cell. Without spin or spin–orbit coupling each holds two electrons. HSE06's solid reservoirs have r²SCAN+rVV10's cells, which are scaled to its own minimum unless they hold layers, chains or molecules. In a limit that is rich in one of the host's elements, the monolayer sets the other's, and no further compound is considered. A method in which the monolayer is unstable against its elements has no such limits. Heights count from the bent sheet, and nearest atoms are in Å from the defect's middle, with z along the normal. Moments are Hirshfeld's. A small v is a vacancy.", "notes": ["At the charge +2, r²SCAN+rVV10 didn't hold a further hole at the defect.", "At the charge -1, r²SCAN+rVV10 didn't hold a further electron at the defect.", "At the charge -2, r²SCAN+rVV10 didn't hold a further electron at the defect."], "host_values": {"lattice_constants_Å": {"HSE06": [3.222], "r²SCAN+rVV10": [3.233], "rev-vdW-DF2": [3.237]}, "bonds_in_HSE06_Å": {"W–S": [2.41]}, "band_gap_eV": {"HSE06": 1.87, "screened hybrid": 2.42, "r²SCAN+rVV10": 1.47, "rev-vdW-DF2": 1.45, "r²SCAN+rVV10 with spin–orbit coupling": 1.43}, "valence_band_from_the_vacuum_eV": {"HSE06": -6.02, "screened hybrid": -6.32, "r²SCAN+rVV10": -5.82, "rev-vdW-DF2": -5.87, "r²SCAN+rVV10 with spin–orbit coupling": -5.79}, "static_screening_length_in_r²SCAN+rVV10_Å": 39.2, "formation_energy_eV_per_formula_unit": {"HSE06": -2.7, "r²SCAN+rVV10": -2.51, "rev-vdW-DF2": -2.45}}, "formation_energy_when_neutral_eV": {"caution": "Some of these results are doubtful; see the notes after them.", "from bcc K": {"HSE06": -0.77, "r²SCAN+rVV10": -1.09, "rev-vdW-DF2": -0.88}, "notes_on_the_results": {"caution": ["A carrier spreads over the cell, so this value depends on the cell's size. In r²SCAN+rVV10 it moves by +0.35 eV from Γ to the zone's boundary."]}}, "energy_released_as_the_free_neutral_atom_joins_the_sheet_eV": {"HSE06": 1.61, "r²SCAN+rVV10": 2.01, "rev-vdW-DF2": 1.71}, "charge_with_the_Fermi_level_at_mid_gap": {"HSE06": "+1", "screened hybrid": "+1", "r²SCAN+rVV10": "+1", "rev-vdW-DF2": "+1"}, "charges_stable_within_the_gap": {"HSE06": [1, 0], "screened hybrid": [1, 0]}, "charge_transition_levels": [{"transition": "(+1/0)", "caution": "Some of these results are doubtful; see the notes after them.", "from_the_vacuum_eV": {"HSE06": -4.58, "screened hybrid": -4.62, "r²SCAN+rVV10": -4.72, "rev-vdW-DF2": -4.77, "r²SCAN+rVV10 with spin–orbit coupling": -4.73}, "above_the_valence_band_eV": {"HSE06": 1.44, "screened hybrid": 1.7, "r²SCAN+rVV10": 1.1, "rev-vdW-DF2": 1.1, "r²SCAN+rVV10 with spin–orbit coupling": 1.06}, "below_the_conduction_band_eV": {"HSE06": 0.43, "screened hybrid": 0.72, "r²SCAN+rVV10": 0.37, "rev-vdW-DF2": 0.35, "r²SCAN+rVV10 with spin–orbit coupling": 0.36}, "notes_on_the_results": {"caution": ["A carrier spreads over the cell, so this is a shallow, band-like level whose depth is mostly set by the cell's size, above all in the screened hybrid. In r²SCAN+rVV10 it moves by +0.35 eV from Γ to the zone's boundary."]}}], "agreement_of_the_methods": "HSE06, r²SCAN+rVV10 and rev-vdW-DF2 agree on the sign of the formation energy from the elements, and span 0.32 eV, or 29% of the largest. HSE06, screened hybrid, r²SCAN+rVV10 and rev-vdW-DF2 agree on its charge at mid-gap. From the vacuum, the 4 functionals' (+1/0) levels span 0.19 eV, or 10% of HSE06's gap.", "states": [{"charge": 1, "method": "HSE06", "net_spin_μB": 0, "structure": "One K lies 2.65 Å beyond the sheet's outer plane of atoms, in line with a site of W along the normal, with 3 S at 3.25 Å and 1 W at 4.19 Å.", "Bader_charges_e": ["K +0.93"], "one_electron_levels_in_the_gap_eV": {"HSE06": [], "r²SCAN+rVV10 with spin–orbit coupling": []}, "charge_correction_eV": 1.13, "nearest_atoms": ["K 0.00 0.00 4.19", "S 0.00 1.87 1.54", "S 1.62 -0.94 1.54", "S -1.62 -0.94 1.54", "W 0.00 0.00 0.01"], "next_states_found": [{"higher_by_eV": {"HSE06": 0.03}, "net_spin_μB": 0, "structure": "One K lies 2.68 Å beyond the sheet's outer plane of atoms, in a hollow, with 3 S at 3.27 Å."}]}, {"charge": 0, "method": "HSE06", "net_spin_μB": 1, "structure": "One K lies 2.49 Å beyond the sheet's outer plane of atoms, in line with a site of W along the normal, with 3 S at 3.13 Å and 1 W at 4.03 Å.", "largest_moments_μB": ["W 0.10", "W 0.07", "W 0.07", "W 0.07", "W 0.07", "W 0.07", "W 0.07"], "Bader_charges_e": ["K +0.91"], "electrons_spread_over_the_cell": 1, "one_electron_levels_in_the_gap_eV": {"HSE06": [], "r²SCAN+rVV10 with spin–orbit coupling": []}, "nearest_atoms": ["K 0.00 0.00 4.03", "S 0.00 1.88 1.53", "S 1.63 -0.94 1.53", "S -1.63 -0.94 1.53", "W 0.00 0.00 0.00"], "next_states_found": [{"higher_by_eV": {"HSE06": 0.03}, "net_spin_μB": 1, "structure": "One K lies 2.51 Å beyond the sheet's outer plane of atoms, in a hollow, with 3 S at 3.14 Å."}]}], "lowest_neutral_shapes_of_the_search": [{"method": "r²SCAN+rVV10, roughly, in the small cell", "above_the_lowest_eV": 0.0, "net_spin_μB": 1, "structure": "One K lies 2.42 Å beyond the sheet's outer plane of atoms, in line with a site of W along the normal, with 3 S at 3.06 and 3.10 (×2) Å and 1 W at 3.96 Å."}, {"method": "r²SCAN+rVV10, roughly, in the small cell", "above_the_lowest_eV": 0.03, "net_spin_μB": 1, "structure": "One K lies 2.41 Å beyond the sheet's outer plane of atoms, in a hollow, with 3 S at 3.08 Å and 3 W at 4.38 Å."}], "run_times": ["r²SCAN+rVV10 single point in our DFT code (48 atoms): 14 s on 4 vCPUs (AMD EPYC).", "r²SCAN+rVV10 rough relaxations of the search, up to eight in turn, in our DFT code, 13 runs (49 atoms): 114 to 11,459 s each on 4 vCPUs (AMD EPYC 9755).", "relaxations with a learned potential, and not DFT (49 atoms): 4 s on one shared H100.", "r²SCAN+rVV10 single point in our DFT code, 4 runs (108 to 109 atoms): 24 to 145 s each on 16 vCPUs (AMD EPYC, AMD EPYC 9755, Intel Xeon 6975P-C).", "r²SCAN+rVV10 relaxation in our DFT code, 9 runs (109 atoms): 60 to 1,253 s each on 16 vCPUs (AMD EPYC 9755, Intel Xeon 6975P-C).", "HSE06 single point in our DFT code (108 atoms): 12 s on one H200.", "HSE06 relaxation in our DFT code, 6 runs (109 atoms): 12 to 25 s each on one H100.", "HSE06 search for a lower electronic state in our DFT code, 4 runs (109 atoms): 43 to 88 s each on one H100.", "r²SCAN+rVV10 search for a lower electronic state in our DFT code, 4 runs (109 atoms): 431 to 1,184 s each on 16 vCPUs (AMD EPYC 9755).", "screened hybrid single point in our DFT code (108 atoms): 218 s on 32 vCPUs (AMD EPYC).", "screened hybrid single point with a search for a lower electronic state in our DFT code, 2 runs (109 atoms): 31 to 138 s each on one H100.", "rev-vdW-DF2 single point in our DFT code (108 atoms): 20 s on 16 vCPUs (AMD EPYC).", "rev-vdW-DF2 relaxation with a search for a lower electronic state in our DFT code, 2 runs (109 atoms): 54 to 234 s each on 16 vCPUs (AMD EPYC 9755).", "r²SCAN+rVV10 spin–orbit single point in our DFT code (108 atoms): 127 s on 32 vCPUs (Intel Xeon).", "r²SCAN+rVV10 spin–orbit single point with a search for a lower electronic state in our DFT code, 2 runs (109 atoms): 22 to 53 s each on one H100."]}